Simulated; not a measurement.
{"material": "amorphous Hf₅₇Si₂₇Al₁₁Zr₅ oxide", "family": "amorphous high-κ oxides", "design": {"base": "Hf", "second": "Si", "second_percent": 27, "third": "Al", "third_percent": 11, "fourth": "Zr", "fourth_percent": 5, "nitrogen": 0}, "nominal_atomic_percent": {"Al": 3.74, "Hf": 19.35, "O": 66.04, "Si": 9.17, "Zr": 1.7}, "method": "One cell of this glass, which learned potentials quenched from the melt and DFT then relaxed. One cell's values scatter about the glass's. Springs kept the hot anions from pairing. So fast a quench leaves more disorder than a real glass has, and the composition may really crystallise or unmix. VASP then calculated the cells in r²SCAN+rVV10 at one k-point, without spin. A cell counts as relaxed if no force is over 0.15 eV/Å. A learned potential proposes how the ions follow a strain or a field, and directions in which it slides are pinned. That can leave one cell's modulus a fifth too high. The moduli are Voigt's averages, an upper bound. Neighbours are counted within 1.32 times the cation's usual distance to its three nearest anions, and their means are over the cations. The mean bond length averages each kind of bond's median. The formation energy is from the elements' crystals and molecules, whose runs had their own cutoff and k-meshes, with no correction. The electrons' responses are plain r²SCAN's. The spectrum is of independent electrons on a finer mesh, with the empty bands raised by HSE06's shift. Tauc's line is fitted where α is 30,000 to 200,000 per cm, and no gap is given where it ends well below the cells' lowest transitions. The index is at 633 nm, from ε∞ in a finite field, with that spectrum's dispersion.", "check_against_measurements": {"summary": "Against measurements on dense films and bulk glasses of oxides and oxynitrides, this method's mean error, and its root-mean-square error in a change, were: density 1% low and 5% (45 cases); Young's modulus 18% low and 21% (29 cases); index 1% high and 3% (34 cases); dielectric constant κ 3% low and 37% (76 cases); Tauc gap 13% low and 23% (31 cases, and 1 with no value). Over amorphous materials of all sorts, they were 1% high and 2% for 50 bond lengths, and 1% high and 13% for 53 coordination numbers. No formation energy or thermal conductivity was compared.", "properties": {"density": {"bar": "met", "least_change_taken_as_resolved": "12%"}, "Young's modulus": {"bar": "missed, with an error in a change of 21% (23% among films), against a bar of 11% and 64% for predicting no change", "least_change_taken_as_resolved": "26%"}, "refractive index": {"bar": "missed, with an error in a change of 4.1% among films, against a bar of 3.5% and 19% for predicting no change", "least_change_taken_as_resolved": "7%"}, "dielectric constant κ": {"bar": "missed, with an error in a change of 37% (45% among films), against a bar of 15% and 90% for predicting no change", "least_change_taken_as_resolved": "57%"}, "Tauc gap": {"bar": "missed, with an error in a change of 23%, against a bar of 9% and 39% for predicting no change", "least_change_taken_as_resolved": "26%"}, "mean bond length": {"bar": "missed, with an error in a change of 2.7% among films, against a bar of 2% and 22% for predicting no change", "least_change_taken_as_resolved": "4%"}, "mean coordination number": {"bar": "missed, with an error in a change of 13% (15% among films), against a bar of 10% and 69% for predicting no change", "least_change_taken_as_resolved": "17%"}}}, "atoms_in_the_cell": {"Al": 4, "Hf": 19, "O": 66, "Si": 9, "Zr": 2}, "density_g_per_cm3": 6.696, "youngs_modulus_gpa": 137.209, "mean_coordination": 5.529, "mean_bond_length_angstrom": 1.989, "formation_energy_ev_per_atom": -3.446, "static_dielectric_constant": 12.199, "refractive_index": 1.905, "tauc_gap_ev": 5.782, "bulk_modulus_gpa": 116.069, "shear_modulus_gpa": 52.652, "electronic_dielectric_constant": 3.542, "hse06_gap_between_levels_at_gamma_ev": 5.741, "failures": [], "structure_from_the_learned_potential": {"cubic_cell_side_angstrom": 10.751, "positions_angstrom": {"Al": [[5.937, 10.642, 8.178], [0.618, 7.676, 6.76], [7.349, 8.663, 6.679], [5.32, 10.573, 0.551]], "Hf": [[0.94, 5.295, 0.972], [3.885, 2.377, 8.59], [0.036, 9.514, 9.986], [3.848, 2.483, 1.153], [2.559, 9.897, 7.922], [7.603, 2.725, 7.384], [6.513, 6.075, 5.192], [9.593, 10.459, 7.296], [5.552, 7.933, 2.073], [9.075, 7.977, 4.334], [6.68, 3.247, 10.567], [0.705, 2.053, 6.7], [8.954, 4.718, 2.614], [1.662, 4.746, 8.331], [4.117, 5.098, 2.945], [6.335, 2.83, 4.324], [3.615, 8.164, 5.013], [0.951, 2.256, 10.572], [9.055, 1.248, 4.269]], "O": [[7.586, 1.764, 5.645], [1.775, 9.663, 2.247], [10.44, 1.195, 2.9], [0.055, 0.603, 10.691], [5.751, 1.61, 0.624], [5.568, 6.351, 8.866], [10.408, 8.294, 2.936], [6.051, 4.77, 3.734], [1.547, 7.31, 1.301], [7.457, 10.432, 7.218], [4.668, 3.088, 2.853], [10.655, 8.557, 8.124], [2.149, 5.994, 9.954], [2.946, 5.123, 4.492], [0.471, 4.21, 10.057], [4.191, 0.124, 8.549], [4.691, 8.865, 0.393], [8.714, 3.256, 3.895], [1.49, 2.596, 8.506], [3.447, 4.116, 7.83], [7.186, 1.371, 3.08], [9.084, 8.907, 6.137], [4.907, 1.786, 5.241], [4.737, 6.936, 6.339], [7.473, 6.703, 7.154], [10.417, 0.579, 5.605], [9.003, 10.313, 9.253], [4.698, 3.535, 10.22], [8.364, 0.254, 0.995], [7.407, 7.367, 1.503], [9.637, 8.373, 0.301], [0.196, 5.417, 3.095], [8.266, 6.127, 3.982], [8.468, 10.052, 3.555], [9.602, 5.906, 0.946], [8.017, 1.971, 9.723], [1.892, 1.964, 1.791], [0.785, 0.141, 8.006], [2.038, 9.263, 9.904], [0.964, 3.023, 4.299], [2.054, 7.567, 3.898], [10.693, 3.432, 1.659], [1.568, 6.23, 6.996], [0.502, 4.033, 6.611], [5.9, 1.866, 8.09], [4.121, 9.179, 3.259], [6.284, 9.894, 1.946], [8.031, 6.773, 9.738], [2.713, 4.394, 1.537], [2.72, 1.246, 6.61], [2.856, 0.561, 4.04], [6.799, 4.149, 6.072], [4.168, 9.979, 5.901], [6.995, 8.102, 5.029], [2.883, 1.739, 10.24], [4.984, 6.926, 3.834], [3.543, 7.983, 8.508], [7.35, 4.398, 8.797], [6.538, 10.476, 9.898], [5.89, 8.764, 7.776], [4.319, 6.533, 1.342], [10.504, 6.947, 5.393], [9.506, 1.943, 7.507], [2.006, 8.743, 6.312], [7.509, 4.124, 1.308], [3.905, 0.381, 1.562]], "Si": [[7.576, 10.721, 2.373], [7.167, 6.018, 8.621], [3.728, 0.738, 5.408], [3.125, 10.383, 2.743], [1.208, 8.185, 2.658], [4.918, 7.457, 7.877], [0.689, 2.435, 2.8], [8.014, 0.418, 10.192], [8.643, 7.129, 0.452]], "Zr": [[3.123, 7.615, 10.589], [1.028, 5.2, 4.942]]}}, "structure_relaxed_by_dft": {"cubic_cell_side_angstrom": 10.736, "positions_angstrom": {"Al": [[5.925, 10.635, 8.168], [0.624, 7.67, 6.745], [7.332, 8.669, 6.661], [5.304, 10.557, 0.531]], "Hf": [[0.933, 5.28, 0.971], [3.881, 2.388, 8.582], [0.054, 9.518, 9.989], [3.847, 2.484, 1.156], [2.551, 9.882, 7.916], [7.606, 2.713, 7.374], [6.502, 6.058, 5.188], [9.594, 10.439, 7.29], [5.54, 7.929, 2.08], [9.051, 7.96, 4.328], [6.673, 3.247, 10.537], [0.712, 2.057, 6.692], [8.935, 4.713, 2.615], [1.658, 4.746, 8.314], [4.114, 5.091, 2.943], [6.334, 2.831, 4.313], [3.604, 8.139, 5.001], [0.953, 2.254, 10.554], [9.038, 1.225, 4.268]], "O": [[7.585, 1.747, 5.643], [1.758, 9.649, 2.235], [10.431, 1.174, 2.906], [0.046, 0.611, 10.704], [5.74, 1.605, 0.601], [5.558, 6.358, 8.865], [10.373, 8.272, 2.921], [6.049, 4.769, 3.714], [1.536, 7.293, 1.292], [7.455, 10.428, 7.224], [4.671, 3.08, 2.858], [10.667, 8.561, 8.111], [2.132, 5.983, 9.935], [2.953, 5.11, 4.5], [0.459, 4.201, 10.037], [4.184, 0.122, 8.543], [4.682, 8.85, 0.391], [8.675, 3.234, 3.875], [1.522, 2.606, 8.49], [3.451, 4.126, 7.808], [7.162, 1.369, 3.074], [9.066, 8.904, 6.121], [4.909, 1.78, 5.242], [4.726, 6.917, 6.329], [7.464, 6.701, 7.145], [10.409, 0.585, 5.609], [9.009, 10.298, 9.244], [4.699, 3.553, 10.208], [8.351, 0.253, 0.997], [7.411, 7.359, 1.528], [9.63, 8.367, 0.299], [0.198, 5.404, 3.086], [8.262, 6.103, 4.0], [8.439, 10.031, 3.555], [9.592, 5.891, 0.945], [8.004, 1.961, 9.696], [1.896, 1.96, 1.792], [0.784, 0.16, 8.025], [2.046, 9.261, 9.901], [0.956, 3.009, 4.308], [2.044, 7.543, 3.881], [10.671, 3.417, 1.659], [1.587, 6.231, 6.968], [0.486, 4.04, 6.617], [5.89, 1.865, 8.078], [4.101, 9.156, 3.249], [6.263, 9.88, 1.937], [8.016, 6.77, 9.735], [2.711, 4.382, 1.534], [2.716, 1.224, 6.603], [2.848, 0.562, 4.031], [6.804, 4.138, 6.054], [4.173, 9.951, 5.879], [6.975, 8.091, 5.015], [2.889, 1.742, 10.23], [4.971, 6.91, 3.828], [3.529, 7.977, 8.488], [7.337, 4.394, 8.776], [6.534, 10.449, 9.88], [5.874, 8.762, 7.753], [4.311, 6.523, 1.343], [10.488, 6.944, 5.386], [9.51, 1.951, 7.501], [1.999, 8.745, 6.291], [7.491, 4.126, 1.302], [3.9, 0.382, 1.556]], "Si": [[7.554, 10.706, 2.368], [7.156, 6.019, 8.613], [3.728, 0.731, 5.399], [3.111, 10.369, 2.731], [1.19, 8.169, 2.647], [4.906, 7.452, 7.861], [0.688, 2.419, 2.803], [8.009, 0.411, 10.175], [8.636, 7.122, 0.462]], "Zr": [[3.121, 7.594, 10.571], [1.03, 5.2, 4.941]]}}, "run_times": ["melt and quench on the learned potential PET-MAD-S 1.6 (with VASP's single points, to correct its pressure), 6 runs (97 to 101 atoms): 5,949 to 7,684 s each on 4 vCPUs (AMD EPYC, Intel Xeon).", "r²SCAN+rVV10 relaxation in VASP, 6 runs (97 to 101 atoms): 318 to 932 s each on 16 vCPUs (AMD EPYC, Intel Xeon).", "r²SCAN response to a field in VASP, 4 runs (100 atoms): 1,250 to 2,279 s each on 16 vCPUs (AMD EPYC).", "r²SCAN+rVV10 force constants in VASP, 4 runs (100 atoms): 507 to 831 s each on 16 vCPUs (AMD EPYC, Intel Xeon).", "r²SCAN+rVV10 elastic constants in VASP, 6 runs (97 to 101 atoms): 1,000 to 1,207 s each on 16 vCPUs (AMD EPYC).", "HSE06 levels in VASP, 4 runs (100 atoms): 198 to 226 s each on 16 vCPUs (AMD EPYC, Intel Xeon).", "r²SCAN optical spectrum in VASP, 4 runs (100 atoms): 444 to 969 s each on 16 vCPUs (AMD EPYC, Intel Xeon)."]}